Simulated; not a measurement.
{"formula": "CsZnRuF6", "space_group": "Imma", "property": "Bader charges", "method": {"name": "r²SCAN, with Bader's analysis of the density", "program": "our DFT code", "known_error": "In our tests on over 100 crystals, our DFT code's and VASP's mean charges of an element differed by 0.01 e in the median, and by about 0.3 e at most, in perchlorates, where our DFT code's match a calculation with all the electrons."}, "notes": ["Sites are numbered by element in the order of the structure's list, and are given only where an element's atoms differ by 0.05 e or more.", "A Bader charge is not an oxidation state: in a salt it's usually smaller, and in an alloy it also counts how the atoms share the space.", "Our own script averages the atoms' charges, and gives any maximum of the density on a bond between two like atoms of a non-metal or metalloid to those atoms.", "The remaining notes are on the crystal's structure and ground state.", "r²SCAN can choose the wrong magnetic order, or give one to a crystal that really has none."], "caution": "The crystal's structure or ground state is in some doubt; see the notes after the results.", "values": {"mean_charges_e": {"Cs": 0.95, "Zn": 1.54, "Ru": 1.81, "F": -0.72}, "charges_of_unlike_sites_e": {"F1": -0.78, "F2": -0.68, "F3": -0.71}, "mean_basin_volumes_Å3": {"Cs": 38.1, "Zn": 8.4, "Ru": 12.4, "F": 14.2}}, "structure": {"cell": {"a": 7.323, "b": 7.46, "c": 10.57}, "sites": [["Cs", "4e", 0, 0.25, 0.6161], ["Zn", "4c", 0.25, 0.25, 0.25], ["Ru", "4a", 0, 0, 0], ["F", "4e", 0, 0.25, 0.3166], ["F", "4e", 0, 0.25, 0.9215], ["F", "16j", 0.1957, 0.0493, 0.1238]], "relaxed_in": "r²SCAN", "starting_structure": "a calculated one from the Alexandria database"}, "ground_state": {"method": "r²SCAN", "program": "our DFT code", "energy_above_hull_meV_per_atom": 25, "magnetic_order": "antiferromagnetic"}, "notes_on_the_results": {"notes": ["The remaining notes are on the crystal's structure and ground state.", "Without a U, the gap in r²SCAN of a compound with moments on an open d shell can be several times too narrow.", "The ground state leaves out spin–orbit coupling, which is strong on Ru, and can change or remove the moments, and with them the order and any gap."]}, "run_times": {"this_property": ["Our DFT code, r²SCAN single point with Bader charges (18 atoms, 5×5×5 k-mesh, spin-polarised): 40 s on 16 vCPUs (Intel Xeon)."]}}